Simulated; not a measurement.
{"formula": "HfNiIrZn", "space_group": "I-4m2", "property": "Bader charges", "method": {"name": "r²SCAN, with Bader's analysis of the density", "program": "our DFT code", "known_error": "In our tests on over 100 crystals, our DFT code's and VASP's mean charges of an element differed by 0.01 e in the median, and by about 0.3 e at most, in perchlorates, where our DFT code's match a calculation with all the electrons."}, "notes": ["A Bader charge is not an oxidation state: in a salt it's usually smaller, and in an alloy it also counts how the atoms share the space.", "Our own script averages the atoms' charges, and gives any maximum of the density on a bond between two like atoms of a non-metal or metalloid to those atoms.", "Electrons between the atoms, as in an electride, count as an atom's unless the density has a maximum there.", "The values leave out spin–orbit coupling."], "values": {"mean_charges_e": {"Hf": 1.71, "Ni": -0.38, "Ir": -1.53, "Zn": 0.21}, "mean_basin_volumes_Å3": {"Hf": 12.1, "Ni": 13.3, "Ir": 21.1, "Zn": 11.9}}, "structure": {"cell": {"a": 4.07, "c": 7.056}, "sites": [["Hf", "2a", 0, 0, 0], ["Ni", "2c", 0, 0.5, 0.25], ["Ir", "2d", 0, 0.5, 0.75], ["Zn", "2b", 0, 0, 0.5]], "relaxed_in": "r²SCAN", "starting_structure": "a calculated one from the Alexandria database"}, "ground_state": {"method": "r²SCAN", "program": "our DFT code", "energy_above_hull_meV_per_atom": 48, "magnetic_order": "none"}, "run_times": {"this_property": ["Our DFT code, r²SCAN single point with Bader charges (4 atoms, 3,888 k-points): 45 s on 4 vCPUs (AMD EPYC)."]}}